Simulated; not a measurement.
{"formula": "Ba2ZnSi2O7", "space_group": "C2/c", "property": "the electronic and static permittivities, Born charges and optical vibrations at Γ", "method": {"name": "the dielectric response, starting from the crystal as relaxed in BLYP", "program": "our DFT code", "run_in": "BLYP", "as_run": ["Our DFT code calculated the response to a field and the vibrations at Γ by perturbation theory in BLYP, for the relaxed crystal."], "by_quantity": ["birefringence: BLYP, of the electrons alone, at long wavelengths; in size", "refractive index: BLYP, of the electrons alone, at long wavelengths"], "in_general": "Perturbation theory gives the electronic permittivity and, except in most magnets, the Born charges. Where it can't take the ground state's functional, another stands in. Harmonic vibrations give the ions' part. Against measurements, r²SCAN's electronic permittivity was typically 5% off (HSE06's 2%), at worst 31% high or 66% low, and the top frequency 3%. Across 120 crystals, r²SCAN's static permittivity was typically 4% off below 20, and 21% above. Our DFT code gives the electrons' response and force constants. A repeat uses VASP. Our own scripts take slopes where runs give only forces or Berry phases, impose symmetry and sum rules, find the modes, and apply Gonze and Lee's formulas."}, "notes": ["Our DFT code calculated the response to a field and the vibrations at Γ by perturbation theory in BLYP, for the relaxed crystal."], "values": {"electronic_permittivity": 3.05, "static_permittivity": 10.5, "refractive_index": 1.748, "birefringence": 0.025, "lowest_optical_vibration_at_Γ_in_cm⁻¹": 49, "highest_vibration_at_Γ_without_the_longitudinal_shift_in_cm⁻¹": 927, "highest_vibration_at_Γ_with_the_longitudinal_shift_in_cm⁻¹": 991}, "structure": {"cell": {"a": 8.611, "b": 10.96, "c": 8.629, "beta": 110.75}, "sites": [["Ba", "8f", 0.2272, 0.0394, 0.4758], ["Zn", "4e", 0, 0.7421, 0.25], ["Si", "8f", 0.1122, 0.28, 0.1371], ["O", "4e", 0, 0.3325, 0.25], ["O", "8f", 0.027, 0.3496, 0.9571], ["O", "8f", 0.1071, 0.132, 0.1329], ["O", "8f", 0.2028, 0.1588, 0.7689]], "relaxed_in": "BLYP", "starting_structure": "a measured one from the Crystallography Open Database"}, "notes_on_the_results": {"notes": ["Electronic permittivity ε∞, with the ions held: 3.04 along b, and from 3.02 to 3.10 in the plane of a and c, with a mean of 3.05. Well below the gap and above the vibrations, the mean gives a refractive index of 1.748, and the birefringence is 0.025.", "Born charges in e, as means over directions, with their range over an element's sites: Ba +2.65, Zn +2.06, Si +2.96, O −1.99 to −1.87.", "Static permittivity, with the ions free and the cell held: 8.33 along b, and from 11.5 to 11.6 in the plane of a and c, with a mean of 10.5. Of the 7.44 that the ions add to the mean, 1.37 comes from the vibration at 99 cm⁻¹ (kinetic energy 44% Ba, 23% O, 22% Zn and 12% Si), 1.10 from that at 91 cm⁻¹ (42% Ba, 25% O, 21% Zn and 11% Si) and 1.05 from that at 159 cm⁻¹ (65% O and 28% Zn). The lowest vibration that adds 0.1 or more is at 81 cm⁻¹ (91% Ba), and adds 0.18. The polar vibrations' mean frequency, weighted by what each adds and taken over inverse squares, is 130 cm⁻¹.", "Optical vibrations at Γ, without the longitudinal shift, run from 49 to 927 cm⁻¹, and number 69. The lowest one's kinetic energy is 59% O and 27% Zn, and the highest one's 53% O and 47% Si. With the field that a long polar wave brings, the highest frequency in any direction is 991 cm⁻¹."]}, "run_times": {"this_calculation": ["Our DFT code, BLYP DFPT Γ-point phonons, permittivity and Born charges with their ground state (24 atoms, 30 k-points, 30-point k-mesh for the density and further k-points of its own for the field's response): 86 s on 16 vCPUs (AMD EPYC)."]}}